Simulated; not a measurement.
{"formula": "Ba8Mn8O21", "space_group": "Pm", "property": "magnetic ground state among collinear orders", "method": {"name": "r²SCAN+U (U = 1.7 eV on Mn)", "program": "dft", "known_error": "On oxides and halides with a U in our tests, it told rightly whether a magnet has a net moment or is an antiferromagnet in 158 of 184, missed measured ordered moments by 0.3 μB on average, and gave an order to 10 of 11 that really have none. Its competing phases and elements may have used any of our builds. Put on one zero, their energies agreed within 0.13 meV per atom in nine of ten, but about one magnetic run in fifty ended in another state."}, "notes": ["The moments are spins alone, and a site's is that within a sphere whose radius is about 0.4 of its atom's shortest bond.", "A label such as Mn1 counts that element's sites, in the structure's order.", "In our tests on oxides, the gap in r²SCAN with a U missed measured ones by 0.5 eV on average, and was about as often too wide as too narrow."], "caution": "Some of these results are doubtful; see the notes after them.", "structure": {"cell": {"a": 5.688, "b": 9.361, "c": 9.896, "beta": 90.36}, "sites": [["Ba", "1a", 0, 0, 0], ["Ba", "1a", 0.4824, 0, 0.5004], ["Ba", "1b", 0.4953, 0.5, 0.8334], ["Ba", "1b", 0.9816, 0.5, 0.3304], ["Ba", "2c", 0.4821, 0.2624, 0.1687], ["Ba", "2c", 0.9828, 0.2202, 0.66], ["Mn", "2c", 0.0024, 0.1393, 0.3353], ["Mn", "2c", 0.4884, 0.1383, 0.833], ["Mn", "2c", 0.5044, 0.3591, 0.503], ["Mn", "2c", 0.987, 0.355, 0.9983], ["O", "1a", 0.2203, 0, 0.2588], ["O", "1a", 0.2698, 0, 0.7623], ["O", "1a", 0.4945, 0, 0.9781], ["O", "1a", 0.7032, 0, 0.7597], ["O", "1a", 0.9843, 0, 0.4801], ["O", "1b", 0.2043, 0.5, 0.054], ["O", "1b", 0.4827, 0.5, 0.3624], ["O", "1b", 0.7223, 0.5, 0.5842], ["O", "1b", 0.7691, 0.5, 0.0513], ["O", "2c", 0.2386, 0.2516, 0.9093], ["O", "2c", 0.2397, 0.2669, 0.4316], ["O", "2c", 0.4824, 0.2507, 0.672], ["O", "2c", 0.7378, 0.2512, 0.9085], ["O", "2c", 0.7373, 0.2344, 0.4048], ["O", "2c", 0.9803, 0.2407, 0.1699]], "relaxed_in": "r²SCAN+U (U = 1.7 eV on Mn)", "starting_structure": "a calculated one from the Materials Project"}, "values": {"magnetic_order": "antiferromagnetic", "kind_of_order_is_decided_in_this_method": true, "net_moment_μB_per_formula_unit": 0.0, "site_moments_μB": {"Mn1": [3.19, -3.19], "Mn2": [2.55, -2.55], "Mn3": [3.17, -3.17], "Mn4": [3.16, -3.16], "O11": [0.07, -0.07], "O14": [0.09, -0.09], "O15": [0.1, -0.1]}, "list_of_orders": [{"order": "the ground state's order (spins opposed in all of the Mn2–Mn2 pairs at 2.59 Å, all of the Mn1–Mn1 pairs at 2.68 Å, all of the Mn2–Mn4 pairs at 3.86 Å, none of the Mn1–Mn3 pairs at 3.87 Å, all of the Mn2–Mn4 pairs at 3.88 Å, all of the Mn2–Mn3 pairs at 3.88 Å and none of the Mn1–Mn4 pairs at 3.89 Å)", "energy_meV_per_magnetic_atom": -62}, {"order": "spins opposed in all of the Mn2–Mn2 pairs at 2.59 Å, all of the Mn1–Mn1 pairs at 2.68 Å, all of the Mn2–Mn4 pairs at 3.86 Å, none of the Mn1–Mn3 pairs at 3.87 Å, all of the Mn2–Mn4 pairs at 3.88 Å, all of the Mn2–Mn3 pairs at 3.88 Å and all of the Mn1–Mn4 pairs at 3.89 Å", "energy_meV_per_magnetic_atom": -58}, {"order": "spins opposed in all of the Mn2–Mn2 pairs at 2.59 Å, all of the Mn1–Mn1 pairs at 2.68 Å, all of the Mn2–Mn4 pairs at 3.86 Å, none of the Mn1–Mn3 pairs at 3.87 Å, all of the Mn2–Mn4 pairs at 3.88 Å, none of the Mn2–Mn3 pairs at 3.88 Å and none of the Mn1–Mn4 pairs at 3.89 Å", "energy_meV_per_magnetic_atom": -56}, {"order": "spins opposed in all of the Mn2–Mn2 pairs at 2.59 Å, all of the Mn1–Mn1 pairs at 2.68 Å, all of the Mn2–Mn4 pairs at 3.86 Å, all of the Mn1–Mn3 pairs at 3.87 Å, all of the Mn2–Mn4 pairs at 3.88 Å, all of the Mn2–Mn3 pairs at 3.88 Å and all of the Mn1–Mn4 pairs at 3.89 Å", "energy_meV_per_magnetic_atom": -39}, {"order": "parallel spins", "energy_meV_per_magnetic_atom": 0}]}, "ground_state": {"method": "r²SCAN+U", "program": "dft", "energy_above_hull_meV_per_atom": 0}, "notes_on_the_results": {"notes": ["By their coarse meshes of k-points, the list's energies can be several meV off.", "Spins are opposed in all of the Mn2–Mn2 pairs at 2.59 Å and in all of the Mn1–Mn1 pairs at 2.61 Å. The pairs that O bridges at over 140° are Mn–O–Mn at 3.84 Å (175°), all opposed; Mn–O–Mn at 3.88 Å (168 to 175°), half opposed; and Mn–O–Mn at 3.90 Å (175°), all parallel.", "This is the lowest state found from 56 collinear starts. The list's distances and energies, per Mn, are from rougher runs with fewer k-points, on the structure relaxed from parallel spins. With the two compared states relaxed and with the full k-points, this state lies 71 meV per Mn below parallel spins. The list leaves out further states, from −52 up.", "The electrons with a U may settle in several states, and this is the lowest that a search found in this cell."]}}